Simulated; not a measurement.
{"formula": "V5Al2H2", "space_group": "C2/m", "property": "magnetic ground state among collinear orders", "method": {"name": "r²SCAN", "program": "dft", "known_error": "On metals of V to Ni other than oxides and halides in our tests, it told rightly whether a magnet has a net moment or is an antiferromagnet in 82 of 96, made strong magnets' net moments 14% too large on average, and gave moments to 13 of 22 that have no magnetic order. Its competing phases and elements may have used any of our builds. Put on one zero, their energies agreed within 0.13 meV per atom in nine of ten, but about one magnetic run in fifty ended in another state."}, "notes": ["The moments are spins alone, and a site's is that within a sphere whose radius is about 0.4 of its atom's shortest bond.", "A label such as V1 counts that element's sites, in the structure's order.", "Plain r²SCAN's moments in the antiferromagnetic metals that we tested were about right where the measured ones are large, but 1 to 2 μB too high where those are about 2 μB or less. Plain r²SCAN also gives moments, small or large, to many metals that have no magnetic order."], "caution": "Some of these results are doubtful; see the notes after them.", "structure": {"cell": {"a": 9.348, "b": 3.171, "c": 7.069, "beta": 96.31}, "sites": [["V", "2a", 0, 0, 0], ["V", "4i", 0.1551, 0, 0.4268], ["V", "4i", 0.2999, 0, 0.848], ["Al", "4i", 0.429, 0, 0.2931], ["H", "4i", 0.1865, 0, 0.0365]], "relaxed_in": "r²SCAN", "starting_structure": "a calculated one from the Alexandria database"}, "values": {"magnetic_order": "antiferromagnetic", "kind_of_order_is_decided_in_this_method": true, "net_moment_μB_per_formula_unit": 0.0, "site_moments_μB": {"V1": [0.46, -0.46], "V2": [1.19, -1.19], "V3": [0.58, -0.58]}, "list_of_orders": [{"order": "the ground state's order (spins opposed in all of the V2–V2 pairs at 2.45 Å, all of the V2–V3 pairs at 2.53 Å, all of the V1–V3 pairs at 2.59 Å and none of the V3–V3 pairs at 2.92 Å)", "energy_meV_per_magnetic_atom": -1.8}, {"order": "spins opposed in all of the V2–V2 pairs at 2.45 Å, all of the V2–V3 pairs at 2.53 Å, all of the V1–V3 pairs at 2.59 Å and all of the V3–V3 pairs at 2.92 Å (0.3 μB on V)", "energy_meV_per_magnetic_atom": -1.6}, {"order": "spins opposed in all of the V2–V2 pairs at 2.45 Å, all of the V2–V3 pairs at 2.53 Å and all of the V3–V3 pairs at 2.92 Å (0.2 to 0.5 μB on only 4/5 of the V)", "energy_meV_per_magnetic_atom": -0.4}, {"order": "no moments", "energy_meV_per_magnetic_atom": 0}]}, "ground_state": {"method": "r²SCAN", "program": "dft", "energy_above_hull_meV_per_atom": 56}, "notes_on_the_results": {"notes": ["By their coarse meshes of k-points, the list's energies can be several meV off.", "Spins are opposed in all of the V2–V2 pairs at 2.52 Å and in all of the V2–V3 pairs at 2.58 Å.", "This is the lowest state found from 31 collinear starts. The list's distances and energies, per magnetic atom, are from rougher runs with fewer k-points, on the structure relaxed from parallel spins. With the full k-points, and relaxed only where that promised a gain, this state lies 6.2 meV per magnetic atom below the state with weak moments. The atoms that count as magnetic here are 4/5 of the V."]}}